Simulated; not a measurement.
{"step": "CH2F2* → CHF2* + H*", "face": "Rh(111)", "about": "Part of a network of reactions for the thermal atomic layer deposition of Rh on itself. The slab was cut from the crystal at rev-vdW-DF2's lattice (a = 3.811 Å), and is 6.6 Å thick, with its lowest 50% of atoms held. In rev-vdW-DF2's tests of this slab with Cl, CO and an adatom, a finer k-mesh than the energies' moved an energy of adsorption by up to 0.01 eV (0.6%), a wider cell (where the site was the same) by 0.04 eV (2.1%), and more held layers by 0.06 eV (3.0%), where the percentages are of those energies' mean size. The clean slab has no moment in rev-vdW-DF2, but r²SCAN+rVV10 has a magnetic state that is 3 meV an atom lower, which isn't used.", "method": "Plane-wave PAW DFT in our DFT code. rev-vdW-DF2 made the structures and vibrations, from starts that learned potentials proposed, and r²SCAN+rVV10, optB88-vdW and RPBE are single points on those structures. optB88-vdW is close kin to rev-vdW-DF2, so their agreement shows little, and RPBE has no dispersion, so it binds large fragments too weakly. A star marks what is adsorbed. Each fragment is alone in its cell on a clean face, where a film that grows is crowded and rough. Energies are electronic, with no zero-point energy unless they say so. The slab is Rh64, with its lowest 32 atoms held, in a cell of 1.01 nm² by 25 Å, with a dipole correction. Its k-mesh is 2×2 shifted for structures and 3×3 shifted for energies, which are extrapolated from a Gaussian smearing of 0.2 eV. Each energy had a search for lower electronic states. rev-vdW-DF2's also tested for a magnet, and the other methods have spin only where it found one. Wavenumbers are with the slab held still, so by the reduced mass the stretch of a bond to one of its atoms is too low, by up to about half where that atom is much the lighter. Reactants and products are each at their lowest found, and apart, from runs that aren't among those timed here. Free molecules and solids were relaxed in rev-vdW-DF2 too, in cells and meshes of their own, and each method has one cutoff for them and the slab. Atoms count as bonded within 1.22 times the sum of their covalent radii plus 0.1 Å, and hollows of different stacking aren't told apart.", "search": "The learned potential PET-MAD began 18 scans and 40 guesses with the bonds half made, and refined the lowest, which it also tried at 24 other places. Another learned potential climbed from 32 copies of the lowest tops. DFT tried 2 of the lowest paths, and a lower one may exist. Moves between sites and conformers are taken to be faster than the step. One calculator jumped between all these structures, which is the likely cause of any warning on its trajectory's energy.", "known_errors": ["Against 15 barriers of small molecules on Ru, Rh, Ir and NiAl, derived from measurements (three are those of functionals that match molecular beams, one of them RPBE), the mean absolute error was 0.41 eV (46% of the mean size) in rev-vdW-DF2, 0.50 (55%) in r²SCAN+rVV10, 0.35 (39%) in optB88-vdW and 0.16 (18%) in RPBE. On average rev-vdW-DF2 put the 7 from the gas 0.56 eV (77%) too low, the 5 splittings on the surface 0.29 eV (31%) too low and the 3 recombinations 0.28 eV (22%) too high. In rev-vdW-DF2, 29 differences between them of over 0.2 eV (0.87 on average) were 58% off, and 86% had the right sign. So rev-vdW-DF2 missed our pass mark (0.2 eV and 25%, with differences under 50% off and 85% right in sign). RPBE met it. Trends between faces are barely tested. No measured case had a halogen, a precursor or a large ligand, or was on Mo or a silicide.", "A random 162 steps were searched again on PET-MAD alone, about three times as hard and from another seed. In rev-vdW-DF2 its top was over 0.1 eV lower (about 14% of a typical barrier) in 24, and that much higher in 11. Only 10 of the lower ones were converged saddles that lead to the products, and those were at most 0.5 eV lower.", "As a test of the program alone, VASP made r²SCAN+rVV10 single points on the same structures for 1099 steps of smaller fragments without spin. Its barriers differed from our DFT code's by a mean 0.004 eV (0.6% of their mean size), and by at most 0.03."], "outcome": "The top is a saddle that was converged on DFT's forces, with a negative curvature along its mode. DFT relaxations from its two sides gave the structures before and after it. Those could stop at 0.05 eV/Å, so either may be a shelf and no true minimum.", "top_above_the_reactants_eV": {"rev-vdW-DF2": 0.67, "r²SCAN+rVV10": 0.61, "optB88-vdW": 0.77, "RPBE": 0.91, "range": "0.30 eV, 41% of their mean size (0.16 eV without RPBE)"}, "top_above_the_free_molecule_eV": {"rev-vdW-DF2": 0.45, "r²SCAN+rVV10": 0.27, "optB88-vdW": 0.48, "RPBE": 1.04, "range": "0.77 eV, 138% of their mean size (0.21 eV without RPBE)", "signs": "agree"}, "reaction_energy_eV": {"rev-vdW-DF2": -0.25, "r²SCAN+rVV10": -0.4, "optB88-vdW": -0.17, "RPBE": 0.07, "range": "0.47 eV, 211% of their mean size (0.23 eV without RPBE)", "signs": "differ, but only by RPBE's"}, "rates": {"about": "By transition-state theory, at kT/h over the highest in free energy of the top and the two sides, with no tunnelling, diffusion or count of equivalent paths. Where two fragments meet, a constant is per site, and is to be multiplied by both coverages. The adsorbate's atoms vibrate harmonically on a rigid slab, with imaginary modes and those under 50 cm⁻¹ raised to that, which understates the entropy of what is loosely bound.", "°C": [200, 300, 400], "forward": {"rev-vdW-DF2_zero_point_change_to_the_top_eV": -0.16, "rev-vdW-DF2_prefactor_over_the_top_at_300_°C_per_s": "5.7e+11", "log10_rate_constant_per_s": {"rev-vdW-DF2": [6.3, 7.3, 8.0], "r²SCAN+rVV10": [6.9, 7.8, 8.4], "optB88-vdW": [5.2, 6.4, 7.2], "RPBE": [3.8, 5.2, 6.2], "range": [3.1, 2.6, 2.2], "range_without_RPBE": [1.7, 1.4, 1.2]}}, "backward": {"rev-vdW-DF2_zero_point_change_to_the_top_eV": 0.0, "rev-vdW-DF2_prefactor_over_the_top_at_300_°C_per_s": "1.4e+13", "log10_rate_constant_per_s": {"rev-vdW-DF2": [3.3, 5.1, 6.3], "r²SCAN+rVV10": [2.3, 4.3, 5.6], "optB88-vdW": [3.1, 4.9, 6.1], "RPBE": [4.2, 5.8, 6.9], "range": [1.9, 1.5, 1.3], "range_without_RPBE": [1.0, 0.8, 0.7]}}, "from_the_gas": {"about": "Of an ideal gas that is trapped at every collision, and then either leaves or takes this step, on 15 sites a nm².", "collisions_per_site_and_s_at_10_Pa": [11000.0, 10000.0, 9400.0], "log10_chance_per_collision": {"rev-vdW-DF2": [-6.6, -5.8, -5.2], "r²SCAN+rVV10": [-4.7, -4.3, -3.9], "optB88-vdW": [-6.9, -6.1, -5.5], "RPBE": [-12.9, -11.0, -9.7], "range": [8.2, 6.7, 5.8], "range_without_RPBE": [2.2, 1.8, 1.6]}}}, "in_rev-vdW-DF2": {"apart": {"CH2F2*": "no bond to the slab", "CHF2*": "C to 1 Rh", "H*": "H to 3 Rh"}, "along_the_path": {"before": {"eV_against_the_top_on_the_structures_mesh": -0.65, "parting_C2–H3_Å": 1.1, "bonded": "no bond to the slab"}, "top": {"eV_against_the_top_on_the_structures_mesh": 0.0, "parting_C2–H3_Å": 1.42, "bonded": "C to 1 Rh; H to 1 Rh"}, "after": {"eV_against_the_top_on_the_structures_mesh": -0.8, "parting_C2–H3_Å": 2.41, "bonded": "C to 1 Rh; H to 3 Rh"}}, "at_the_top": {"bonds_to_the_slab_Å": {"C2–Rh(s)": [2.27], "H3–Rh(s)": [1.65]}, "own_bonds_Å": {"F1–C2": 1.37, "C2–H4": 1.1, "C2–F5": 1.37}, "bader_charge_e": -0.08, "bader_charges_e": {"F1": -0.63, "C2": 1.04, "H3": 0.03, "H4": 0.1, "F5": -0.63}, "work_function_eV": {"clean": 5.43, "with_it": 5.5}, "d_band_centre_of_the_bonded_atoms_when_clean_eV": -1.77, "largest_move_of_a_slab_atom_Å": 0.15, "wavenumbers_cm-1": "732i 17i 42 47 126 267 458 559 635 969 1012 1164 1270 1855 2967", "structure_Å": "F1 0.00 0.00 3.08; C2 -1.13 -0.38 2.42; H3 -1.06 0.63 1.43; H4 -1.21 -1.47 2.44; F5 -2.21 0.15 3.07; Rh(s) -1.11 -0.39 0.15"}}, "notes": ["In RPBE the reactant lies above the free molecule at this structure, so that method's rates here mean little.", "No barrier was sought between the gas and its adsorbed state."], "run_times": ["a search for a fragment's poses with the learned potential PET-MAD (69 atoms): 454 s on 16 vCPUs (Intel Xeon).", "a search for a step's saddles with the learned potential PET-MAD (69 atoms): 961 s on 16 vCPUs (AMD EPYC).", "rev-vdW-DF2 search for a saddle and its ends in our DFT code, with the learned potential PET-MAD choosing the steps (69 atoms): 1,107 s on 16 vCPUs (AMD EPYC).", "rev-vdW-DF2 relaxation of a slab in our DFT code (64 atoms): 27 s on 16 vCPUs (AMD EPYC).", "rev-vdW-DF2 single point on a slab in our DFT code, with a search for lower electronic states, 3 runs (64 to 69 atoms): 18 to 679 s each on 16 vCPUs (AMD EPYC).", "r²SCAN+rVV10 single point on a slab in our DFT code, with a search for lower electronic states, 2 runs (64 to 69 atoms): 101 to 156 s each on 16 vCPUs (AMD EPYC).", "optB88-vdW single point on a slab in our DFT code, with a search for lower electronic states, 2 runs (64 to 69 atoms): 40 to 76 s each on 16 vCPUs (AMD EPYC, Intel Xeon).", "RPBE single point on a slab in our DFT code, with a search for lower electronic states, 2 runs (64 to 69 atoms): 29 to 148 s each on 16 vCPUs (AMD EPYC, Intel Xeon).", "searches for saddles and their ends with a learned potential, and not DFT (69 atoms): 17 s on one shared H100.", "rev-vdW-DF2 force constants of an adsorbate by finite differences in our DFT code (69 atoms): 1,845 s on 16 vCPUs (Intel Xeon)."]}